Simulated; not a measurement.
{"formula": "NbCuSn", "space_group": "Pnma", "property": "plasma frequency and Fermi velocity", "method": {"name": "r²SCAN", "program": "The DFT code and BoltzTraP2 26.3.1", "known_error": "In our tests on 28 metals, its plasma frequencies missed the measured ones by 13% in the median and were mostly too high, most of all in the magnets Fe and FeSn, at 1.7 and 2.6 times the measured."}, "notes": ["BoltzTraP2 interpolated the bands from 8532 irreducible k-points. The sums over the Fermi surface are at 300 K, without spin–orbit coupling. The plasma frequency is Drude's, unscreened. All electrons are taken to have one mean free path λ, which isn't calculated. Correlations that make electrons heavier are left out."], "values": {"plasma_frequency_eV": 1.88, "rms_fermi_velocity_1e5_m_per_s": 4.77, "resistivity_times_mean_free_path_1e-16_ohm_m2": 69.4, "lowest_plasma_frequency_eV": 1.77, "highest_plasma_frequency_eV": 2.04, "resistivity_times_mean_free_path_along_best_axis_1e-16_ohm_m2": 61.6, "resistivity_times_mean_free_path_along_worst_axis_1e-16_ohm_m2": 78.3}, "structure": {"cell": {"a": 6.638, "b": 3.915, "c": 7.89}, "sites": [["Nb", "4c", 0.0039, 0.25, 0.1641], ["Cu", "4c", 0.2887, 0.25, 0.8914], ["Sn", "4c", 0.1805, 0.25, 0.5896]], "relaxed_in": "r²SCAN", "starting_structure": "a calculated one from the Alexandria database"}, "ground_state": {"method": "r²SCAN", "program": "dft", "energy_above_hull_meV_per_atom": 60, "magnetic_order": "none"}, "notes_on_the_results": {"notes": ["The plasma frequency is 2.04 eV along a, 1.80 along c and 1.77 along b, with a root mean square of 1.88. On their own k-mesh, these sums have 0.10 states per eV and atom at the Fermi level.", "The resistivity times λ is 61.6 × 10⁻¹⁶ Ω m² along a, 70.3 along b and 78.3 along c, with a harmonic mean of 69.4."]}, "run_times": {"this_property": ["r²SCAN single point with band energies, 21 runs (12 atoms, 224 k-points): from 12 s (bands at 75 k-points) to 74 s (bands at 1,067 k-points) on 16 vCPUs, summing to 15 min.", "BoltzTraP2, band interpolation and Boltzmann transport, 5 runs (12 atoms, 7 bands): from 2 s (75 irreducible k-points) to 54 s (3,142 irreducible k-points) on 4 vCPUs (Intel Xeon), summing to 70 s.", "BoltzTraP2, band interpolation and Boltzmann transport (12 atoms, 7 bands, 8,532 irreducible k-points): 4.2 min on 32 vCPUs (AMD EPYC).", "Together these used 6.4 vCPU-hours."]}}